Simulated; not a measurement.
{"formula": "Y6InAl", "space_group": "P4/mmm", "property": "Bader charges", "method": {"name": "r²SCAN, with Bader's analysis of the density", "program": "our DFT code", "known_error": "In our tests on over 100 crystals, our DFT code's and VASP's mean charges of an element differed by 0.01 e in the median, and by about 0.3 e at most, in perchlorates, where our DFT code's match a calculation with all the electrons."}, "notes": ["Sites are numbered by element in the order of the structure's list, and are given only where an element's atoms differ by 0.05 e or more.", "A Bader charge is not an oxidation state: in a salt it's usually smaller, and in an alloy it also counts how the atoms share the space.", "Our own script averages the atoms' charges, and gives any maximum of the density on a bond between two like atoms of a non-metal or metalloid to those atoms.", "Electrons between the atoms, as in an electride, count as an atom's unless the density has a maximum there.", "The remaining notes are on the crystal's structure and ground state.", "r²SCAN can give a metal moments that are too large, or that the real one lacks, and can choose the wrong order."], "values": {"mean_charges_e": {"Y": 0.76, "In": -2.29, "Al": -2.28}, "charges_of_unlike_sites_e": {"Y1": 0.87, "Y2": 0.59, "Y3": 0.78}, "mean_basin_volumes_Å3": {"Y": 23.5, "In": 43.9, "Al": 41.2}}, "structure": {"cell": {"a": 4.837, "c": 9.67}, "sites": [["Y", "1a", 0, 0, 0], ["Y", "1b", 0, 0, 0.5], ["Y", "4i", 0, 0.5, 0.2547], ["In", "1c", 0.5, 0.5, 0], ["Al", "1d", 0.5, 0.5, 0.5]], "relaxed_in": "r²SCAN", "starting_structure": "a calculated one from the Alexandria database"}, "ground_state": {"method": "r²SCAN", "program": "our DFT code", "energy_above_hull_meV_per_atom": 54, "magnetic_order": "ferromagnetic"}, "run_times": {"this_property": ["Our DFT code, r²SCAN single point with Bader charges (8 atoms, 384 k-points, spin-polarised): 86 s on 4 vCPUs (Intel Xeon)."]}}